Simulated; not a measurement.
{"reaction": "IrBr3 + NH3 → IrBr2(NH2) + HBr", "what": "Exchange of Br in iridium tribromide with NH3, in the gas", "ligands": {"NH2": "amido"}, "about": "Each species is calculated as one uncharged molecule in vacuum, in its lowest form found, whatever its form in a real solid, liquid or vapour. Molecules are chosen to fill series, and some have never been made.", "series": ["Exchange of Br in MBr3 with NH3, in the gas", "Exchange of X in IrX3 with NH3, in the gas", "Exchange of Br in IrBr3 with a co-reactant, in the gas"], "method": {"program": "The DFT code, in Gaussian basis sets, with all electrons and scalar relativity (X2C).", "structures": "Shapes, conformers and spins were searched with the learned potential OrbMol-v2. The lowest few of each spin were then relaxed in PBE0-D3(BJ), which also gave the harmonic vibrations. That used x2c-TZVPPall on C and H, and the energies' basis on other atoms.", "energies": "Single points on those structures, each with a search for lower electronic states, in x2c-TZVPPall (quadruple zeta from K on) with added diffuse functions, and with no counterpoise correction. Open shells are unrestricted, and so is a singlet where that lowers it. Each species has the spin that is lowest in ωB97M-V, which is the main method. ωB97M(2) is a double hybrid. Its second-order term can fail badly for a partly filled d shell, above all in the first row.", "CCSD(T)": "On restricted Hartree–Fock orbitals, in x2c-TZVPPall, plus MP2's change on going to x2c-QZVPPall with added diffuse functions. Hf to Hg instead have cc-pwCVTZ-PP and cc-pwCVQZ-PP, with core potentials. The valence is correlated, with any shells just under it, and the rest is frozen. It isn't extrapolated to a complete basis. Where CCSD(T)'s reference wasn't Hartree–Fock's lowest determinant, both runs of MP2 kept that reference, by maximum overlap. ", "thermal_terms": "An ideal gas at 1 bar, of rigid rotors with PBE0-D3(BJ)'s unscaled harmonic vibrations. The entropy of modes under about 100 cm⁻¹ is damped by Grimme's formula. Only one conformer counts, so entropies and free energies of floppy molecules are rough. All the methods share these terms, and the spin–orbit shift.", "charges_and_bond_orders": "Intrinsic charges and spin populations come from the DFT code's own form of intrinsic atomic orbitals, and bond orders are Wiberg–Mayer indices in similar orbitals.", "spin_orbit_coupling": "Its shift is that of self-consistent two-component PBE0, in a triple-zeta basis with spin–orbit core potentials on heavy atoms. A light degenerate radical has its first-order lowering instead, and a free F, Cl or Br atom has its hydride's shift plus that lowering (an atom's from the DFT code's built-in PBE atom)."}, "check_against_measurements": "This reaction counts as unchecked, as the check had too few cases like it. On 30 measured exchange enthalpies (nearly all the mean, per ligand, of replacing all of a centre's halides, methyls or hydrides with HF or water), ωB97M-V is off by a mean of 5 kJ/mol (11%), and passes the marks that were set beforehand.", "check_of_the_search": "Of 139 random reactions that were searched again, with 2.5 times the effort and other random starts, 0 of 263 species and 2 of 32 saddles came out over 4 kJ/mol lower. The largest fall in a barrier was 41 kJ/mol (13%). The reaction enthalpies moved by a mean of 0.1 kJ/mol (0.04%). That leaves out 1 whose repeat hadn't ended.", "doubts": ["Some of these results are doubtful; see the notes after them."], "products_less_reactants": {"enthalpy_at_298_K_kJ_per_mol": {"ωB97M-V": 16.4, "PBE0-D3(BJ)": 22.1, "r²SCAN-D4": 28.1, "ωB97M(2)": 8.2, "CCSD(T)": 7.5}, "agreement": "The 5 values agree on its sign. They span 21 kJ/mol, or 126% of ωB97M-V's.", "its_parts_kJ_per_mol": {"ωB97M-V electronic energy": 10.8, "spin–orbit shift": 14.6, "PBE0-D3(BJ) zero-point energy": -6.9, "heating to 298 K": -2.0}, "PBE0-D3(BJ)_entropy_at_298_K_J_per_mol_K": -18, "ωB97M-V_Gibbs_energy_at_1_bar_kJ_per_mol": {"298 K": 22, "500 K": 24, "700 K": 25}, "D3(BJ)_dispersion's_part_of_PBE0's_value_kJ_per_mol": 1.1}, "barrier": {"path": "One step, in the reactant's spin, in which one molecule of the co-reactant binds to the centre, and passes a hydrogen to the leaving ligand's donor atom. No other mechanism was searched, and one may be faster. No saddle in the product's spin was searched, nor the crossing to it, so the real rate may be higher or lower by powers of ten. Any complex of the two reactants isn't calculated here. Where a Lewis acid meets a base such as NH3 or H2O, the barrier from their complex can be higher by 100 kJ/mol or more.", "search": "It's the lowest found in 16 tries with the learned potential OrbMol-v2, refined in PBE0-D3(BJ). It was followed downhill to both sides in PBE0-D3(BJ) too.", "check_against_measurements": "This kind of step is unchecked, as the check had no such case. A check on 9 measured activation energies (of β-hydride elimination from alkyls of B, Al and Ga, and of the decay of SiH4, Si2H6 and GeH4) missed its marks, as only 5 gave a saddle in PBE0. With ωB97M-V added for such saddles, 9 of the same cases give one, and ωB97M-V is off by a mean of 10 kJ/mol (6.3%), and most on Si2H6, whose saddle lies under its products. Its changes between like molecules are 83% off, and too few are clear for a verdict.", "notes": ["The saddle is a triplet, and leads to products of that spin or to their complex. Reaching the singlet product needs a change of spin, and a saddle in that spin may lie lower."], "from_the_separate_reactants_to_the_saddle_without_tunnelling": {"enthalpy_at_298_K_kJ_per_mol": {"ωB97M-V": 21.2, "PBE0-D3(BJ)": 23.6, "r²SCAN-D4": 24.4, "ωB97M(2)": 22.1, "CCSD(T)": 26.9}, "agreement": "The 5 values agree on its sign. They span 6 kJ/mol, or 27% of ωB97M-V's.", "its_parts_kJ_per_mol": {"ωB97M-V electronic energy": 31.6, "spin–orbit shift": -0.1, "PBE0-D3(BJ) zero-point energy": -5.9, "heating to 298 K": -4.3}, "PBE0-D3(BJ)_entropy_at_298_K_J_per_mol_K": -145, "ωB97M-V_Gibbs_energy_at_1_bar_kJ_per_mol": {"298 K": 64, "500 K": 94, "700 K": 122}, "D3(BJ)_dispersion's_part_of_PBE0's_value_kJ_per_mol": -10.4}, "saddle_in_PBE0-D3(BJ)": {"imaginary_wavenumber_cm⁻¹": 502, "breaking": [{"bond": "N–H", "length_Å": 1.901, "order": 0.12}, {"bond": "Ir–Br", "length_Å": 2.543, "order": 0.37}], "forming": [{"bond": "Br–H", "length_Å": 1.479, "order": 0.8}, {"bond": "Ir–N", "length_Å": 1.951, "order": 0.81}], "moving_hydrogen's_intrinsic_charge_e": 0.2, "centre's_intrinsic_charge_e": 0.74, "atoms_Å": "Ir 0.000 0.000 0.000; Br -2.174 -0.927 0.938; Br 0.526 1.319 1.917; Br 1.514 1.020 -1.468; N -0.366 -1.371 -1.339; H -2.050 -1.404 -0.457; H 0.037 -1.274 -2.263; H -0.334 -2.342 -1.050"}}, "rates": {"method": "Transition-state theory for this one path, with no tunnelling or recrossing, for a free precursor molecule in 100 Pa of the co-reactant. It's capped where the step or its reverse would outrun the collisions of hard spheres 5 Å across. Where the two bind by over about 90 kJ/mol, most of the precursor can be held as their complex, and reacts more slowly than this. No saddle in the product's spin was searched, nor the crossing to it, so the real rate may be higher or lower by powers of ten. It's the forward rate alone, in the high-pressure limit, so a small molecule at a reactor's pressure can be far slower, and a surface far faster. The rates aren't checked against measurements, and an error of 10 kJ/mol changes one 8-fold at 300 °C. The methods share their entropies, whose error can be tenfold too, and isn't in the spread.", "200 °C": {"log10_of_the_rate_per_s": {"ωB97M-V": 0.1, "PBE0-D3(BJ)": -0.2, "r²SCAN-D4": -0.3, "ωB97M(2)": 0.0, "CCSD(T)": -0.6}, "spread_across_methods_in_powers_of_ten": 0.6, "in_ωB97M-V": {"set_by": "the saddle", "ΔH_kJ_per_mol": 22, "log10_of_the_prefactor_of_exp(−ΔH/RT)_per_s": 2.5}}, "300 °C": {"log10_of_the_rate_per_s": {"ωB97M-V": 0.6, "PBE0-D3(BJ)": 0.4, "r²SCAN-D4": 0.3, "ωB97M(2)": 0.5, "CCSD(T)": 0.1}, "spread_across_methods_in_powers_of_ten": 0.5, "in_ωB97M-V": {"set_by": "the saddle", "ΔH_kJ_per_mol": 23, "log10_of_the_prefactor_of_exp(−ΔH/RT)_per_s": 2.7}}, "400 °C": {"log10_of_the_rate_per_s": {"ωB97M-V": 1.0, "PBE0-D3(BJ)": 0.8, "r²SCAN-D4": 0.7, "ωB97M(2)": 0.9, "CCSD(T)": 0.5}, "spread_across_methods_in_powers_of_ten": 0.4, "in_ωB97M-V": {"set_by": "the saddle", "ΔH_kJ_per_mol": 25, "log10_of_the_prefactor_of_exp(−ΔH/RT)_per_s": 2.9}}}, "species": [{"species": "IrBr3", "name": "iridium tribromide", "formula": "Br3Ir", "spin": "triplet", "⟨S²⟩_in_ωB97M-V": 2.018, "spins_tried": ["singlet", "triplet", "quintet"], "electronic_energies_of_other_low_spins_over_this_one_kJ_per_mol": {"singlet": {"ωB97M-V": 18.6, "PBE0-D3(BJ)": 19.7, "r²SCAN-D4": 20.4, "ωB97M(2)": 8.2}, "quintet": {"ωB97M-V": 27.7, "PBE0-D3(BJ)": 26.5, "r²SCAN-D4": 23.5, "ωB97M(2)": 39.5}}, "starts_relaxed": {"by the learned potential": 54, "by DFT, until clearly higher": 15}, "in_PBE0-D3(BJ)": {"bonds_to_the_centre": [{"ligand": "Br", "count": 3, "distances_Å": {"Ir–Br": 2.311}, "bond_order": 0.98, "relaxed_force_constant_N_per_m": 269, "ligand's_intrinsic_charge_e": -0.15}], "angles_degrees": {"Br–Ir–Br": [104, 152]}, "centre's_charge_e": {"intrinsic": 0.62, "Bader": 0.69}, "centre's_intrinsic_spin_population": 1.35, "dipole_moment_D": 0.68, "highest_filled_level_eV": -7.28, "orbital_gap_eV": 2.72, "zero_point_energy_kJ_per_mol": 6.2, "entropy_at_298_K_J_per_mol_K": 382, "strongest_harmonic_infrared_bands_[cm⁻¹,km/mol]": [[253, 2], [286, 9], [297, 66]], "atoms_Å": "Ir 0.000 0.000 0.000; Br -2.226 -0.618 -0.037; Br 0.649 -0.350 2.186; Br 0.443 0.654 -2.167"}}, {"species": "NH3", "name": "ammonia", "formula": "H3N", "smiles": "N", "spin": "singlet"}, {"species": "IrBr2(NH2)", "name": "amidodibromoiridium", "formula": "H2Br2IrN", "spin": "singlet", "spins_tried": ["singlet", "triplet", "quintet"], "electronic_energies_of_other_low_spins_over_this_one_kJ_per_mol": {"triplet": {"ωB97M-V": 30.2, "PBE0-D3(BJ)": 32.9, "r²SCAN-D4": 28.0, "ωB97M(2)": 44.7}}, "starts_relaxed": {"by the learned potential": 58, "by DFT, until clearly higher": 17}, "in_PBE0-D3(BJ)": {"bonds_to_the_centre": [{"ligand": "Br", "count": 2, "distances_Å": {"Ir–Br": 2.305}, "bond_order": 0.86, "relaxed_force_constant_N_per_m": 267, "ligand's_intrinsic_charge_e": -0.27}, {"ligand": "NH2", "count": 1, "distances_Å": {"Ir–N": 1.789}, "bond_order": 1.23, "relaxed_force_constant_N_per_m": 585, "ligand's_intrinsic_charge_e": -0.03}], "angles_degrees": {"Br–Ir–Br": [125], "Br–Ir–N": [118]}, "centre's_charge_e": {"intrinsic": 0.57, "Bader": 0.75}, "dipole_moment_D": 3.61, "highest_filled_level_eV": -6.52, "orbital_gap_eV": 3.36, "zero_point_energy_kJ_per_mol": 74.0, "entropy_at_298_K_J_per_mol_K": 358, "strongest_harmonic_infrared_bands_[cm⁻¹,km/mol]": [[309, 20], [635, 160], [831, 44], [3484, 62], [3602, 39]], "atoms_Å": "Ir 0.000 0.000 0.000; Br -0.690 0.793 -2.052; Br 2.169 -0.584 0.516; N -1.235 -0.175 1.282; H -1.454 0.575 1.929; H -1.764 -1.030 1.412"}}, {"species": "HBr", "name": "hydrogen bromide", "formula": "HBr", "smiles": "Br", "spin": "singlet"}], "notes_on_the_results": {"doubts": ["In ωB97M-V the singlet of IrBr3 is only 19 kJ/mol higher, which is too little to be sure of its spin.", "The DFT code warned of IrBr3 in CCSD(T) (reference not lowest), so that method's value is less sure.", "The DFT code warned of the saddle in CCSD(T) (large singles), so that method's value is less sure."]}, "run_times": ["search over shapes, conformers and spins, with the learned potential OrbMol-v2, 4 runs (2 to 6 atoms): 10 to 54 s each on 4 vCPUs (AMD EPYC).", "PBE0-D3(BJ) relaxations and vibrations, in the DFT code, 4 runs (2 to 6 atoms): 6 to 11,119 s each on 4 vCPUs (AMD EPYC).", "single points in four functionals, with PBE0's charges and bond orders, in the DFT code, 7 runs (2 to 6 atoms): 10 to 759 s each on 4 vCPUs (AMD EPYC).", "PBE0 single points without and with spin–orbit coupling, in the DFT code, 5 runs (2 to 8 atoms): 3 to 218 s each on 4 vCPUs (AMD EPYC).", "CCSD(T) in a triple-zeta basis, and MP2 in a quadruple-zeta one, in the DFT code, 3 runs (4 to 6 atoms): 86 to 2,771 s each on 16 vCPUs (AMD EPYC, Intel Xeon).", "CCSD(T) in a triple-zeta basis, and MP2 in a quadruple-zeta one, in the DFT code, 2 runs (2 to 4 atoms): 3 s each on 4 vCPUs (AMD EPYC).", "search for the saddle point, with the learned potential OrbMol-v2 (8 atoms): 73 s on 4 vCPUs (Intel Xeon).", "PBE0-D3(BJ) saddle search and vibrations, in the DFT code (8 atoms): 2,444 s on 8 vCPUs (AMD EPYC).", "single points in four functionals, with PBE0's charges and bond orders, in the DFT code (8 atoms): 359 s on 8 vCPUs (AMD EPYC).", "CCSD(T) in a triple-zeta basis, and MP2 in a quadruple-zeta one, in the DFT code, in which at least one calculation stopped for want of memory (8 atoms): 401 s on 16 vCPUs (AMD EPYC).", "CCSD(T) in a triple-zeta basis, and MP2 in a quadruple-zeta one, in the DFT code (8 atoms): 2,505 s on 32 vCPUs (AMD EPYC)."]}